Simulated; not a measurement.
{"formula": "NdScSb", "space_group": "I4/mmm", "property": "plasma frequency and Fermi velocity", "method": {"name": "r²SCAN+rVV10", "program": "Our DFT code and BoltzTraP2 26.3.1", "known_error": "In our tests on 28 metals, its plasma frequencies missed the measured ones by 13% in the median and were mostly too high, most of all in the magnets Fe and FeSn, at 1.7 and 2.6 times the measured."}, "notes": ["BoltzTraP2 interpolated the bands from 180 irreducible k-points. The sums over the Fermi surface are at 300 K, without spin–orbit coupling. The plasma frequency is Drude's, unscreened. All electrons are taken to have one mean free path λ, which isn't calculated. Correlations that make electrons heavier are left out.", "These are the figures of the magnetic order that is given, and can change much with that order.", "The remaining notes are on the crystal's structure and ground state.", "Nd is calculated as trivalent, with its 4f electrons held in the core, so their moment and levels are left out. Its PAW file is pslibrary's, regenerated with an added f projector that was set by agreement with VASP.", "The ground state's values with spin–orbit coupling are our DFT code's without it, plus the changes that VASP finds in r²SCAN, since our DFT code can't add it with our PAW files that hold 4f electrons in the core.", "r²SCAN+rVV10 can give a metal moments that are too large, or that the real one lacks, and can choose the wrong order."], "structure": {"cell": {"a": 4.453, "c": 16.477}, "sites": [["Nd", "4e", 0, 0, 0.1754], ["Sc", "4c", 0, 0.5, 0], ["Sb", "4e", 0, 0, 0.3735]], "relaxed_in": "r²SCAN+rVV10", "starting_structure": "a calculated one from the Materials Project"}, "values": {"plasma_frequency_eV": 1.98, "rms_fermi_velocity_1e5_m_per_s": 2.11, "resistivity_times_mean_free_path_1e-16_ohm_m2": 30.2, "lowest_plasma_frequency_eV": 1.11, "highest_plasma_frequency_eV": 2.29, "resistivity_times_mean_free_path_along_best_axis_1e-16_ohm_m2": 23.3, "resistivity_times_mean_free_path_along_worst_axis_1e-16_ohm_m2": 75.4}, "ground_state": {"method": "r²SCAN+rVV10", "program": "our DFT code", "energy_above_hull_meV_per_atom": 0, "magnetic_order_without_4f_moments": "antiferromagnetic"}, "notes_on_the_results": {"notes": ["The plasma frequency is 2.29 eV in the ab plane and 1.11 along c, with a root mean square of 1.98. On their own k-mesh, these sums have 0.92 states per eV and atom at the Fermi level.", "The resistivity times λ is 23.3 × 10⁻¹⁶ Ω m² in the ab plane and 75.4 along c, with a harmonic mean of 30.2."]}, "run_times": {"this_property": ["Our DFT code, r²SCAN+rVV10 single point with band energies, 5 runs (12 atoms, 256 k-points, spin-polarised): from 19 s (bands at 84 k-points) to 64 s (bands at 320 k-points) on 16 vCPUs (AMD EPYC), summing to 3.0 min.", "BoltzTraP2, band interpolation and Boltzmann transport, 3 runs (12 atoms, 16 bands): from 3 s (40 irreducible k-points) to 5 s (180 irreducible k-points) on 4 vCPUs (AMD EPYC), summing to 11 s.", "Together these used 50 vCPU-minutes."]}}